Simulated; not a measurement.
{"material": "amorphous SiO₂/largely crystalline HfO₂ with an oxide layer of 75% Ce and 25% Al", "family": "dipole layers between amorphous silica and largely crystalline hafnia", "design": {"dopant": "Al", "codopant": "Ce", "share": 75}, "added_cations_1e14_per_cm2": {"Al": 1.81, "Ce": 5.44}, "method": "Learned potentials made this structure. NEP89 quenched the two films, and PET-MAD relaxed them, and then, with every mass set to 25 u, melted the middle of the stack at 5000 K, held it at 3200 K for 4.5 ps, cooled it to 1400 K in 9 ps and then to 100 K, and relaxed it. r²SCAN at 500 eV (PAW, Γ point, dipole correction) then relaxed it for up to 12 steps, towards 0.12 eV/Å. Atoms tagged 0 stayed where the potentials put them, and those tagged 2 moved as one body. The undoped stacks' and crystalline oxides' values were calculated beforehand in the DFT code, with the same PAW files. A threshold shift is the vacuum step of a blank, which is the same stack with a layer of HfO₂, less this stack's.", "check_against_measurements": "This method missed its check: for six elements, differences between mean shifts were 0.32 V off, where 0.25 was allowed and predicting no change gives 0.44. That supports a large change's direction, and not its size. The other quantities are unchecked. Measured with Al alone, in other stacks: +40 mV for each 10¹⁴/cm² (Suarez-Segovia et al., IEEE Electron Device Letters), and +0.12 V for 0.56 nm of its oxide (Zheng et al., IEEE Transactions on Electron Devices, 2022). No measured shift was compared for Ce.", "limits": "There is no silicon channel, gate metal or fixed charge, and the layer was put at the interface by hand. The potentials have no explicit long-range electrostatics. PET-MAD's energies favour large dipoles more than r²SCAN's do, so it probably exaggerates differences between layers. The slab's free faces can set its gap. The melt's height is fixed by an assumed volume for each oxide, which the added thickness mostly repeats.", "note": "This is one small glass. Its step scatters from glass to glass by 0.6 to 1.2 V, depending on the layer, so only the mean of many is a prediction. A state's shares are as the DFT code divides it among the atoms, and another division would give other shares.", "zero_of_the_shifts": "The blank only adds HfO₂ to HfO₂, which should shift nothing, yet its vacuum step lies 0.26 ± 0.05 V from that of the stack with no layer, for an unknown cause. So the zero of these shifts is unsure by about that much, and those from the blank were mostly more negative than the measured ones.", "threshold_shift_of_all_cells_V": {"mean": -0.369, "standard_error": 0.062, "cells": 121, "mean_from_the_stack_with_no_layer": -0.102}, "r2SCAN": {"vacuum_step_hafnia_less_silica_eV": -0.767, "slab_gap_eV": 0.927, "highest_filled_state_shares": {"O": 0.95, "Si": 0.0, "Hf": 0.03, "Ce": 0.01, "Al": 0.01}, "lowest_empty_state_shares": {"O": 0.03, "Si": 0.0, "Hf": 0.0, "Ce": 0.97, "Al": 0.0}, "threshold_shift_V": -0.628, "largest_force_left_eV_per_angstrom": 0.443, "dopants": {"Al": {"effective_coordination_number": 3.97, "oxygen_bond_angstrom": 1.773, "share_of_its_oxygens_on_Si": 0.38, "share_of_its_oxygens_on_Hf": 0.62}, "Ce": {"effective_coordination_number": 4.68, "oxygen_bond_angstrom": 2.215, "share_of_its_oxygens_on_Si": 0.61, "share_of_its_oxygens_on_Hf": 0.35}}, "Si_O_Si_bridges": 38, "oxygens_on_one_Si": 20, "O_O_bonds": 0}, "structure_from_the_learned_potentials": {"cell_angstrom": [10.5, 10.5, 29.0], "elements": "O O Si O Si O O O O O Si Si O O O O O O O Si O O Si O O O O O Si O O O O Si O Si O Si O O Si O O O Si O O O Si O Si Si Si Si Si O O O O O O O O O Si Si Si Si O Si O Si O O O Hf O O O O O O O Hf Hf O O O O O Hf Hf O O O O O O Hf Hf O O Hf O Hf O O Hf Hf O Hf Hf O O Hf O Hf O O Hf O O O O O O Hf O Hf O O Hf O O O Hf O Hf Hf O O Hf Hf O O O O O Ce O O O O O Ce O Al O Ce O Al O O Ce Ce O Ce", "tags": "11101100100001111100010011001010101110101001101101000000001100000111111121221212111222211121221111211111122112211222122221212222112211121122211211111111111111111111111", "positions_angstrom": [[4.385, 5.305, 13.685], [10.351, 4.164, 9.484], [1.416, 0.717, 9.283], [2.556, 7.418, 8.594], [3.726, 10.216, 15.939], [6.315, 0.672, 12.474], [2.048, 0.667, 7.767], [3.734, 3.728, 5.834], [1.258, 9.631, 9.702], [0.396, 8.59, 7.55], [4.088, 7.032, 8.244], [5.14, 9.681, 6.715], [4.251, 5.845, 7.157], [4.533, 0.289, 14.624], [9.068, 6.813, 13.94], [6.095, 3.49, 14.753], [0.561, 7.228, 10.052], [0.066, 2.867, 12.019], [7.866, 5.01, 7.445], [4.957, 4.532, 6.518], [5.914, 10.472, 7.917], [8.321, 10.417, 8.991], [1.022, 4.642, 8.408], [4.654, 8.32, 7.454], [2.741, 9.465, 12.8], [6.362, 8.966, 10.078], [7.579, 8.41, 7.745], [7.849, 2.363, 8.184], [7.904, 0.78, 12.087], [9.134, 9.117, 5.673], [2.025, 7.811, 18.06], [1.551, 3.405, 7.496], [7.019, 4.277, 9.788], [1.189, 8.236, 8.898], [8.715, 4.502, 15.346], [10.273, 4.17, 11.154], [5.236, 7.889, 12.163], [7.139, 3.821, 8.264], [2.874, 6.87, 11.459], [9.204, 5.132, 5.302], [1.721, 6.154, 10.681], [6.347, 9.361, 5.64], [3.873, 10.435, 6.042], [2.162, 5.148, 9.448], [8.966, 6.128, 15.434], [7.524, 7.031, 5.558], [7.183, 6.631, 11.004], [10.4, 1.401, 9.179], [2.306, 0.413, 6.184], [2.454, 1.294, 10.39], [7.704, 5.474, 5.896], [7.001, 9.549, 8.74], [0.225, 5.644, 5.689], [2.143, 3.384, 5.954], [7.676, 8.526, 6.12], [5.615, 3.677, 7.735], [6.231, 4.824, 5.49], [2.024, 1.841, 5.45], [4.96, 6.805, 9.588], [8.489, 1.488, 13.465], [0.423, 7.21, 5.233], [0.58, 5.734, 7.283], [1.295, 9.807, 5.518], [1.266, 4.502, 5.125], [0.193, 8.676, 5.958], [5.859, 7.566, 10.736], [7.32, 5.007, 11.173], [8.762, 1.436, 9.259], [8.85, 4.808, 11.578], [5.292, 4.021, 13.44], [1.306, 3.834, 14.974], [1.674, 10.042, 13.888], [9.158, 6.948, 22.041], [4.47, 8.832, 16.401], [7.408, 9.701, 23.814], [5.661, 8.412, 23.434], [3.841, 0.448, 20.079], [2.163, 4.428, 21.851], [3.97, 8.504, 19.442], [3.912, 2.018, 23.873], [1.233, 10.301, 18.004], [2.368, 2.459, 18.727], [7.293, 2.113, 16.523], [9.164, 3.17, 23.439], [0.41, 0.584, 22.34], [5.666, 4.42, 21.854], [0.414, 2.018, 23.868], [3.541, 6.129, 16.15], [3.636, 0.815, 17.061], [7.358, 3.109, 20.057], [9.159, 8.413, 23.433], [9.094, 9.424, 19.731], [3.906, 9.703, 23.808], [7.41, 7.261, 23.861], [1.753, 6.774, 14.159], [1.754, 1.136, 13.561], [9.05, 0.257, 18.226], [0.38, 8.285, 20.015], [7.41, 5.829, 22.334], [7.304, 1.697, 18.579], [6.868, 4.563, 17.698], [9.304, 8.137, 18.046], [5.665, 9.576, 19.744], [9.224, 5.537, 18.351], [2.039, 9.388, 19.599], [3.907, 7.263, 23.86], [3.91, 4.458, 23.806], [2.035, 4.241, 19.682], [1.697, 5.557, 15.777], [0.406, 9.704, 23.805], [3.908, 5.832, 22.334], [7.556, 6.688, 18.226], [7.445, 5.643, 20.185], [7.414, 2.016, 23.875], [3.911, 0.584, 22.346], [0.412, 4.459, 23.802], [3.97, 7.366, 17.618], [5.664, 9.671, 21.856], [2.161, 6.951, 22.036], [5.664, 3.167, 23.441], [2.163, 1.699, 22.052], [10.478, 1.289, 16.098], [5.66, 6.945, 22.044], [0.354, 0.377, 20.234], [2.158, 9.674, 21.85], [9.162, 4.424, 21.851], [2.163, 3.17, 23.436], [5.663, 1.696, 22.059], [0.376, 1.61, 18.574], [0.362, 3.082, 20.066], [9.161, 1.699, 22.055], [7.412, 0.582, 22.347], [0.49, 5.622, 20.225], [5.534, 6.48, 18.467], [3.862, 5.094, 20.077], [2.159, 8.415, 23.43], [8.074, 9.923, 15.484], [5.781, 4.494, 19.533], [0.409, 5.834, 22.329], [7.415, 4.457, 23.809], [9.154, 9.674, 21.854], [9.099, 4.122, 19.771], [0.331, 6.78, 18.529], [0.411, 7.263, 23.856], [5.96, 0.183, 18.186], [7.289, 8.347, 19.544], [8.585, 9.781, 11.937], [6.378, 4.395, 12.293], [6.702, 0.861, 14.871], [4.347, 2.812, 12.848], [7.454, 0.347, 20.268], [7.722, 6.778, 16.226], [0.174, 9.446, 13.909], [9.17, 2.706, 18.305], [10.473, 2.509, 14.187], [0.8, 5.315, 11.702], [3.923, 1.536, 18.609], [1.582, 5.157, 17.907], [3.726, 0.976, 12.222], [2.228, 9.725, 15.401], [7.213, 3.861, 16.122], [5.236, 2.68, 18.785], [8.245, 1.725, 10.784], [9.994, 9.763, 16.348], [3.624, 7.266, 13.477], [10.41, 6.508, 16.19], [9.653, 8.04, 12.415]]}, "structure_after_r2SCAN": {"cell_angstrom": [10.5, 10.5, 29.0], "elements": "O O Si O Si O O O O O Si Si O O O O O O O Si O O Si O O O O O Si O O O O Si O Si O Si O O Si O O O Si O O O Si O Si Si Si Si Si O O O O O O O O O Si Si Si Si O Si O Si O O O Hf O O O O O O O Hf Hf O O O O O Hf Hf O O O O O O Hf Hf O O Hf O Hf O O Hf Hf O Hf Hf O O Hf O Hf O O Hf O O O O O O Hf O Hf O O Hf O O O Hf O Hf Hf O O Hf Hf O O O O O Ce O O O O O Ce O Al O Ce O Al O O Ce Ce O Ce", "tags": "11101100100001111100010011001010101110101001101101000000001100000111111121221212111222211121221111211111122112211222122221212222112211121122211211111111111111111111111", "positions_angstrom": [[4.046, 5.491, 13.391], [10.304, 4.202, 9.429], [1.38, 0.713, 9.254], [2.556, 7.418, 8.594], [3.489, 10.444, 15.796], [6.209, 0.71, 12.323], [2.048, 0.667, 7.767], [3.734, 3.728, 5.834], [1.239, 9.633, 9.71], [0.396, 8.59, 7.55], [4.088, 7.032, 8.244], [5.14, 9.681, 6.715], [4.251, 5.845, 7.157], [4.376, 0.264, 14.431], [8.616, 7.178, 13.659], [5.666, 3.743, 14.624], [0.507, 7.212, 10.002], [-0.034, 2.818, 11.845], [7.866, 5.01, 7.445], [4.957, 4.532, 6.518], [5.914, 10.472, 7.917], [8.336, 10.401, 8.964], [1.022, 4.642, 8.408], [4.654, 8.32, 7.454], [2.422, 9.625, 12.602], [6.319, 9.017, 10.071], [7.579, 8.41, 7.745], [7.849, 2.363, 8.184], [7.828, 0.783, 12.019], [9.134, 9.117, 5.673], [1.408, 8.303, 17.727], [1.551, 3.405, 7.496], [7.02, 4.288, 9.786], [1.189, 8.236, 8.898], [8.245, 4.923, 15.124], [10.202, 4.19, 11.083], [5.11, 7.992, 12.111], [7.139, 3.821, 8.264], [2.75, 6.986, 11.378], [9.204, 5.132, 5.302], [1.665, 6.148, 10.629], [6.347, 9.361, 5.64], [3.873, 10.435, 6.042], [2.17, 5.138, 9.435], [8.407, 6.539, 15.159], [7.524, 7.031, 5.558], [7.146, 6.7, 10.94], [10.384, 1.403, 9.15], [2.306, 0.413, 6.184], [2.424, 1.32, 10.337], [7.704, 5.474, 5.896], [7.001, 9.549, 8.74], [0.225, 5.644, 5.689], [2.143, 3.384, 5.954], [7.676, 8.526, 6.12], [5.615, 3.677, 7.735], [6.231, 4.824, 5.49], [2.024, 1.841, 5.45], [4.921, 6.823, 9.606], [8.322, 1.6, 13.368], [0.423, 7.21, 5.233], [0.58, 5.734, 7.283], [1.295, 9.807, 5.518], [1.266, 4.502, 5.125], [0.193, 8.676, 5.958], [5.821, 7.621, 10.73], [7.288, 5.095, 11.138], [8.745, 1.425, 9.232], [8.813, 4.849, 11.58], [5.027, 4.234, 13.23], [0.86, 4.343, 14.653], [1.53, 10.342, 13.764], [8.602, 7.36, 21.702], [4.109, 9.112, 16.51], [6.853, 10.113, 23.475], [5.105, 8.824, 23.095], [3.28, 0.819, 19.675], [1.607, 4.84, 21.512], [3.409, 8.799, 19.203], [3.356, 2.43, 23.534], [0.825, 10.753, 17.719], [1.851, 2.904, 18.355], [6.964, 2.425, 16.265], [8.609, 3.581, 23.1], [-0.146, 0.996, 22.001], [5.11, 4.832, 21.515], [-0.142, 2.43, 23.529], [2.922, 6.771, 15.614], [3.254, 1.241, 16.662], [6.82, 3.495, 19.81], [8.603, 8.825, 23.094], [8.53, 9.815, 19.426], [3.35, 10.114, 23.47], [6.854, 7.672, 23.522], [1.037, 7.302, 13.683], [1.793, 1.415, 13.501], [8.62, 0.636, 17.929], [-0.179, 8.694, 19.723], [6.854, 6.241, 21.995], [6.767, 2.097, 18.323], [6.411, 4.864, 17.452], [8.763, 8.53, 17.761], [5.106, 9.956, 19.378], [8.696, 5.951, 18.015], [1.507, 9.784, 19.34], [3.352, 7.674, 23.521], [3.354, 4.87, 23.467], [1.502, 4.661, 19.349], [1.08, 6.082, 15.403], [-0.15, 10.115, 23.466], [3.353, 6.243, 21.995], [6.993, 7.062, 17.912], [6.9, 6.042, 19.844], [6.858, 2.428, 23.536], [3.355, 0.996, 22.007], [-0.144, 4.871, 23.463], [3.316, 7.597, 17.458], [5.108, 10.083, 21.517], [1.605, 7.363, 21.697], [5.109, 3.578, 23.102], [1.607, 2.11, 21.713], [10.165, 1.74, 15.942], [5.104, 7.356, 21.705], [-0.166, 0.776, 19.908], [1.602, 10.086, 21.512], [8.607, 4.835, 21.512], [1.607, 3.582, 23.098], [5.108, 2.107, 21.72], [-0.154, 2.035, 18.265], [-0.16, 3.515, 19.716], [8.605, 2.111, 21.716], [6.856, 0.993, 22.008], [-0.036, 6.02, 19.88], [4.97, 6.732, 18.104], [3.31, 5.522, 19.736], [1.603, 8.826, 23.091], [7.834, 10.107, 15.323], [5.238, 4.855, 19.258], [-0.146, 6.245, 21.99], [6.859, 4.869, 23.47], [8.598, 10.086, 21.515], [8.538, 4.532, 19.448], [-0.214, 7.201, 18.256], [-0.145, 7.675, 23.517], [5.502, 0.566, 17.825], [6.7, 8.724, 19.184], [8.573, 9.817, 11.896], [6.266, 4.587, 12.248], [6.492, 1.076, 14.727], [4.216, 2.962, 12.575], [6.897, 0.722, 19.927], [7.134, 7.169, 15.905], [-0.05, 9.981, 13.797], [8.621, 3.101, 18.027], [10.329, 2.649, 14.009], [0.802, 5.255, 11.645], [3.361, 1.951, 18.241], [1.198, 5.702, 17.546], [3.728, 1.032, 12.085], [2.037, 9.87, 15.232], [6.828, 4.176, 15.901], [4.714, 3.04, 18.49], [8.176, 1.72, 10.725], [9.725, 10.055, 16.201], [3.396, 7.506, 13.341], [9.845, 7.027, 15.897], [9.909, 8.199, 12.446]]}, "run_times": ["melt and quench of 2 cells with the learned potential PET-MAD, 64 runs (167 atoms): 2,063 to 5,557 s each on 4 vCPUs (AMD EPYC, Intel Xeon).", "r²SCAN relaxation, 128 runs (167 atoms): 404 to 10,695 s each on 16 vCPUs (AMD EPYC, Intel Xeon).", "HSE06 single point, 3 runs (167 atoms): 471 to 1,102 s each on 16 vCPUs (AMD EPYC, Intel Xeon)."]}